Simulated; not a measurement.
{"formula": "BaCePt2As2", "space_group": "P-3m1", "property": "relaxed structure and formation energy", "method": {"name": "r²SCAN", "program": "our DFT code", "known_error": "On compounds other than oxides and halides in our tests, it missed measured formation enthalpies by 0.06 eV per atom and volumes by 1.6% on average. Its competing phases and elements may have used any of our builds. Put on one zero, their energies agreed within 0.13 meV per atom in nine of ten, but about one magnetic run in fifty ended in another state."}, "notes": ["A learned potential took the relaxation's first steps, and DFT finished it. No distortion of lower symmetry was looked for, except any that an order of spins or orbitals brings, so the crystal may be unstable against one.", "The values with spin–orbit coupling rest on a further run, with no atom moved and the spins started along c. All the others leave it out. In our tests on six compounds, our DFT code and VASP differed by 0.01 eV per atom on average in the coupling's effect on the formation energy.", "The hull is built from a list of measured and predicted phases of these elements, in the same method. Most of those were relaxed by a learned potential and then loosely by DFT, which in a few left the potential's cell as it was.", "In our tests the cohesive energies of 22 transition metals missed by 0.4 eV per atom on average, and a compound carries its elements' errors in proportion.", "The states at the Fermi level are averaged over about 0.1 eV.", "The formation energy is relative to bcc Ba, fcc Ce, fcc Pt and black As (not its usual form).", "Our list of phases has no other structure of this formula, so none was compared.", "r²SCAN leaves the 4f electron of trivalent Ce at the Fermi level, which can make an insulator a metal. A partly filled 4f shell has several states in r²SCAN, and a calculation can end in one that is up to 0.1 eV per atom above the lowest.", "r²SCAN can give a metal moments that are too large, or that the real one lacks, and can choose the wrong order.", "The moment on Ce is the spin alone, without the orbital moment, which opposes the spin and is usually larger."], "caution": "Some of these results are doubtful; see the notes after them.", "structure": {"cell": {"a": 4.344, "c": 8.759}, "sites": [["Ba", "1a", 0, 0, 0], ["Ce", "1b", 0, 0, 0.5], ["Pt", "2d", "1/3", "2/3", 0.2829], ["As", "2d", "1/3", "2/3", 0.7341]], "relaxed_in": "r²SCAN", "before_relaxation": {"source": "a calculated one from the Alexandria database", "space_group": "P-3m1", "cell": {"a": 4.382, "c": 8.633}, "sites": [["Ba", "1a", 0, 0, 0], ["Ce", "1b", 0, 0, 0.5], ["Pt", "2d", "1/3", "2/3", 0.2914], ["As", "2d", "1/3", "2/3", 0.7309]]}}, "values": {"formation_energy_eV_per_atom": -1.297, "energy_above_hull_meV_per_atom": 0, "cohesive_energy_eV_per_atom": 5.15, "band_gap_eV": 0.0, "states_at_fermi_level_per_eV_per_atom": 0.82, "unenhanced_sommerfeld_coefficient_mJ_per_K2_per_mol_of_atoms": 1.94, "density_g_per_cm3": 9.48, "volume_Å3_per_atom": 23.85, "magnetic_order": "ferromagnetic", "kind_of_order_is_decided_in_this_method": false, "net_moment_μB_per_formula_unit": 0.79, "formation_energy_with_spin_orbit_eV_per_atom": -1.274, "band_gap_with_spin_orbit_eV": 0.0, "states_at_fermi_level_with_spin_orbit_per_eV_per_atom": 0.85, "dimensions_of_bonding": 3, "is_polar": false, "nearest_neighbours_Å": {"Pt–As": 2.51, "Ce–Pt": 3.15, "Ba–As": 3.42}, "neighbours": {"Ba": "6 As at 3.42 Å [BaAs₆ octahedron, angles 79 to 101°]", "Ce": "6 Pt at 3.15 Å and 6 As at 3.24 Å [CeAs₆ octahedron, angles 84 to 96°]", "Pt": "3 As at 2.51 Å and 3 Ce at 3.15 Å [PtAs₃ trigonal plane]", "As": "3 Pt at 2.51 Å, 3 Ce at 3.24 Å and 3 Ba at 3.42 Å"}, "shortest_distances_of_other_pairs_Å": {"Ba–Pt": 3.53}, "lowest_mixture_of_other_formulas": [{"formula": "BaPtAs", "space_group": "P2_13", "share_of_atoms": 0.5, "formation_energy_eV_per_atom": -1.157, "structure_is_from": "the Materials Project"}, {"formula": "CePtAs", "space_group": "P6_3/mmc", "share_of_atoms": 0.5, "formation_energy_eV_per_atom": -1.407, "structure_is_by_analogy": true}], "energy_above_that_mixture_meV_per_atom": -15}, "notes_on_the_results": {"notes": ["Through its 6 As, Ba shares faces with 2 Ce, edges with 6 Ba and 6 Pt, and corners with 12 Ce and 6 Pt. Through its 6 As, Ce shares faces with 2 Ba, edges with 6 Ce and 6 Pt, and corners with 12 Ba and 6 Pt. Through its 3 As, Pt shares edges with 3 Ba and 3 Ce, and corners with 3 Ba, 3 Ce and 6 Pt (Pt–As–Pt 120°).", "The relaxed crystal is itself among the listed phases, one from Alexandria.", "The magnetic order is undecided, since the lowest states are too close to rank with confidence."]}, "run_times": {"relaxation_and_ground_state": ["The learned potential PET-MAD, first guess at the structure, which DFT may not use (6 atoms): 12 s on 4 vCPUs (AMD EPYC).", "Our DFT code, r²SCAN single point, 7 runs (6 atoms): from 8 s (405 k-points, light settings) to 23 s (882 k-points, spin-polarised) on 4 vCPUs, summing to 1.8 min.", "Our DFT code, r²SCAN single point, 4 runs (12 atoms, spin-polarised): from 11 s (225 k-points, light settings) to 39 s (288 k-points, light settings) on 16 vCPUs (Intel Xeon), summing to 98 s.", "Our DFT code, r²SCAN relaxation, 3 runs (spin-polarised, 5 steps): from 10 s (6 atoms, 375 k-points) to 62 s (12 atoms, 441 k-points) on 16 vCPUs (Intel Xeon), summing to 94 s.", "Our DFT code, r²SCAN single point with band energies (6 atoms, 882 k-points, bands at 208 k-points, spin-polarised): 27 s on 16 vCPUs (Intel Xeon).", "Our DFT code, r²SCAN single point with density of states (6 atoms, 196 k-points, 1,568-point k-mesh for the density of states, spin-polarised): 9 s on 16 vCPUs (Intel Xeon).", "Our DFT code, r²SCAN+SOC single point with density of states (6 atoms, 196 k-points, 1,568-point k-mesh for the density of states): 23 s on 16 vCPUs (AMD EPYC).", "Together these used 75 vCPU-minutes."]}}